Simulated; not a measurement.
{"formula": "Ru2VSi", "space_group": "Fm-3m", "property": "relaxed structure and ground state", "method": {"name": "RPBE", "program": "dft", "in_general": "The crystal is relaxed with density functional theory in a plane-wave PAW code, using RPBE, a GGA functional, with spin. DFT starts from a learned potential's guess (PET-MAD or PET-OMat) where that lies near the starting structure, and from the starting structure too where the guess goes far. A few collinear magnetic orders are tried wherever a moment survives, and the relaxation keeps the starting symmetry unless such an order lowers it. All this is at 0 K, for perfectly ordered crystals, without zero-point energy, spin–orbit coupling, a Hubbard U or long-range dispersion forces."}, "values": {"volume_Å3_per_atom": 13.26, "density_g_per_cm3": 8.8, "formation_energy_eV_per_atom": -0.547, "band_gap_eV": 0.0, "magnetic_order": "antiferromagnetic", "net_spin_moment_μB_per_formula_unit": 0.0, "largest_atomic_spin_moment_μB": 0.86}, "structure": {"cell": {"a": 5.965}, "sites": [["Ru", "8c", 0.25, 0.25, 0.25], ["V", "4a", 0, 0, 0], ["Si", "4b", 0.5, 0.5, 0.5]], "relaxed_in": "RPBE", "starting_structure": "a calculated one from the Materials Project", "before_relaxation": {"space_group": "Fm-3m", "cell": {"a": 5.907}, "sites": [["Ru", "8c", 0.25, 0.25, 0.25], ["V", "4a", 0, 0, 0], ["Si", "4b", 0.5, 0.5, 0.5]]}}, "notes_on_the_results": {"notes": ["Relaxed Ru₂VSi: space group Fm-3m, 4 atoms in the primitive cell, 13.26 Å³ per atom, 8.80 g/cm³", "Neighbours: Ru has 4 V at 2.58 Å, 4 Si at 2.58 Å and 6 Ru at 2.98 Å. V has 8 Ru at 2.58 Å and 6 Si at 2.98 Å. Si has 8 Ru at 2.58 Å and 6 V at 2.98 Å.", "Formation energy: −0.547 eV per atom, from hcp Ru (space group P6_3/mmc), bcc V (space group Im-3m) and Si (space group Fd-3m).", "Magnetism: antiferromagnetic, with no net moment. Spins are opposed in 2/3 of the V–V pairs at 4.22 Å and in none at 5.96 Å. The spins form alternating (100) layers, 3.0 Å apart. The moments within atomic spheres, whose radii are about 0.4 of each atom's shortest bond and so grow with it, are V ±0.86 μB.", "This is the lowest state found from five collinear starts. On the structure relaxed from parallel spins, rougher runs with fewer k-points give the states these energies in meV per V, by the share of V–V pairs that are opposed: this order (2/3 at 4.22 Å and none at 5.97 Å), −4.8; parallel, 0; half at 4.22 Å and all at 5.97 Å, +10.3; 2/3 at 4.22 Å and 1/3 at 5.97 Å, +11.9. With each relaxed and with the full k-points, this state lies 6.5 meV per V below parallel spins. The list leaves out the state without moments, which lies at +85.", "Band gap (RPBE): none, so it is a metal. The density of states at the Fermi level, averaged over about 0.1 eV, is 0.61 per eV per atom."]}, "run_times": {"this_calculation": ["The learned potential PET-OMat, first guess at the structure, which DFT may not use (4 atoms): 7 s on 4 vCPUs (Intel Xeon).", "RPBE single point, 9 runs: from 5 s (4 atoms, 9×9×9 k-mesh, light settings) to 53 s (8 atoms, 2,048 k-points, spin-polarised) on 4 vCPUs, summing to 2.2 min.", "RPBE relaxation, 2 runs (4 atoms, spin-polarised): 10 s (9×9×9 k-mesh, 5 steps) and 31 s (16×16×16 k-mesh, 4 steps) on 4 vCPUs.", "RPBE relaxation (8 atoms, 2,048 k-points, spin-polarised, 7 steps): 15 s on 16 vCPUs (AMD EPYC).", "RPBE single point with band energies (8 atoms, 2,048 k-points, bands at 207 k-points, spin-polarised): 25 s on 16 vCPUs (AMD EPYC).", "Together these used 23 vCPU-minutes."]}}